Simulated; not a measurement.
{"formula": "Ca5Au2Sb5", "space_group": "C2/m", "property": "plasma frequency and Fermi velocity", "method": {"name": "r²SCAN+rVV10", "program": "The DFT code and BoltzTraP2 26.3.1", "known_error": "In our tests on 28 metals, its plasma frequencies missed the measured ones by 13% in the median and were mostly too high, most of all in the magnets Fe and FeSn, at 1.7 and 2.6 times the measured."}, "notes": ["BoltzTraP2 interpolated the bands from 457 irreducible k-points. The sums over the Fermi surface are at 300 K, without spin–orbit coupling. The plasma frequency is Drude's, unscreened. All electrons are taken to have one mean free path λ, which isn't calculated. Correlations that make electrons heavier are left out."], "values": {"plasma_frequency_eV": 2.4, "rms_fermi_velocity_1e5_m_per_s": 4.42, "resistivity_times_mean_free_path_1e-16_ohm_m2": 41.9, "lowest_plasma_frequency_eV": 1.59, "highest_plasma_frequency_eV": 3.34, "resistivity_times_mean_free_path_along_best_axis_1e-16_ohm_m2": 21.9, "resistivity_times_mean_free_path_along_worst_axis_1e-16_ohm_m2": 79.0}, "structure": {"cell": {"a": 16.183, "b": 4.492, "c": 11.906, "beta": 130.56}, "sites": [["Ca", "2a", 0, 0, 0], ["Ca", "4i", 0.1039, 0, 0.4081], ["Ca", "4i", 0.191, 0, 0.817], ["Au", "4i", 0.3629, 0, 0.7543], ["Sb", "2d", 0, 0.5, 0.5], ["Sb", "4i", 0.2569, 0, 0.3245], ["Sb", "4i", 0.4281, 0, 0.1339]], "relaxed_in": "r²SCAN+rVV10", "starting_structure": "a calculated one from the Alexandria database"}, "ground_state": {"method": "r²SCAN+rVV10", "program": "dft", "energy_above_hull_meV_per_atom": 53, "magnetic_order": "none"}, "notes_on_the_results": {"notes": ["The plasma frequency is 3.34 eV at 11° from c, 1.91 along b and 1.59 at 11° from the normal to the bc plane, with a root mean square of 2.40. On their own k-mesh, these sums have 0.31 states per eV and atom at the Fermi level.", "The resistivity times λ is 21.9 × 10⁻¹⁶ Ω m² at 12° from c, 75.3 at 12° from the normal to the bc plane and 79.0 along b, with a harmonic mean of 41.9."]}, "run_times": {"this_property": ["r²SCAN+rVV10 single point with band energies, 5 runs (12 atoms, 160 k-points): from 15 s (bands at 69 k-points) to 32 s (bands at 320 k-points) on 16 vCPUs (AMD EPYC), summing to 2.2 min.", "BoltzTraP2, band interpolation and Boltzmann transport, 3 runs (12 atoms): from 2 s (4 bands, 69 irreducible k-points) to 3 s (4 bands, 457 irreducible k-points) on 4 vCPUs (Intel Xeon), summing to 7 s.", "Together these used 36 vCPU-minutes."]}}